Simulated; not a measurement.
{"formula": "ZrMn6GaSn5", "space_group": "P-6m2", "property": "surface energy and work function", "of": {"face": "(0 0 0 1)", "termination": "half a plane of Sn, with Sn at 1.53 Å beneath it as cut"}, "method": {"name": "r²SCAN on a slab", "program": "dft", "known_error": "In our r²SCAN tests on four faces of Fe and Ni, work functions were 0.25 to 1.0 eV too low, and Fe's mean surface energy matched measurement; other magnets' are untested."}, "notes": ["Those differ slightly, which adds to the error of any difference between the runs, and can by itself fail a check.", "The slab was started in the crystal's magnetic order, and no other was tried at the face.", "The surface stress is rough: in our test on one face of a metal, it went from 0.8 to 1.9 N/m with the mesh and the thickness.", "The moments are sizes, for each element's outermost atoms, however deep those lie. Each is within a sphere whose radius is about 0.4 of its atom's shortest bond, so a change in that bond at the face changes the value by that alone.", "The cut leaves half of one plane on each side, and a face that ends in a whole plane can have very different values.", "The cut breaks 30.5 Sn–Sn (3.05 to 3.56 Å) and 22.9 Mn–Sn (2.79 to 2.86 Å) bonds per nm², for the two new faces together.", "The slab is bare and stoichiometric. A learned potential (PET-OMat) chose its cut and starting positions, from which r²SCAN relaxed it. A reconstruction may have been missed, and no other thickness was tried.", "The values leave out spin–orbit coupling.", "The remaining notes are on the crystal's structure and ground state.", "r²SCAN puts grey tin, the reference for Sn, about 0.1 eV per atom too far below white tin, the metal (against the real difference in Mehl et al., arXiv:2010.07168). So a metal's formation energy can be about 0.1 eV too high for each Sn atom, as our fit to measured intermetallics also finds, with a wide scatter. That changes its energy above the hull only where elemental Sn is a competing phase.", "r²SCAN can give a metal moments that are too large, or that the real one lacks, and can choose the wrong order.", "r²SCAN's large moments on Mn made several metals' volumes over 5% too large in our tests."], "caution": "The crystal's structure or ground state is in some doubt; see the notes after the results.", "values": {"surface_energy_J_per_m2": 0.85, "work_function_eV": 4.53, "tensile_surface_stress_averaged_over_directions_N_per_m": 1.4, "outer_atoms_move_out_from_slab_middle_A": {"Sn": 0.08}, "moment_within_spheres_of_topmost_atoms_μB": {"Mn": 3.78}, "their_moment_within_spheres_in_the_crystal_μB": {"Mn": 3.52}}, "structure": {"cell": {"a": 5.506, "c": 8.987}, "sites": [["Zr", "1a", 0, 0, 0], ["Mn", "6n", 0.4966, 0.5034, 0.2395], ["Ga", "1c", "1/3", "2/3", 0], ["Sn", "1d", "1/3", "2/3", 0.5], ["Sn", "1e", "2/3", "1/3", 0], ["Sn", "1f", "2/3", "1/3", 0.5], ["Sn", "2g", 0, 0, 0.3302]], "relaxed_in": "r²SCAN", "starting_structure": "a calculated one from the Materials Project", "slab": {"atoms": 52, "thickness_A": 18.0, "surface_cell": {"a": 5.53, "b": 9.5, "gamma": 90.0}}}, "ground_state": {"method": "r²SCAN", "program": "dft", "energy_above_hull_meV_per_atom": 18, "magnetic_order": "antiferromagnetic"}, "notes_on_the_results": {"notes": ["Another cut of this face gives 0.76 J/m², as the mean of its two sides.", "The remaining notes are on the crystal's structure and ground state.", "In its magnetic order, a distortion strains the crystal by up to 0.4% and shifts atoms by up to 0.08 Å, which is averaged out in the structure that is given."]}, "run_times": {"this_property": ["The learned potential PET-OMat, first guess at the structure, which DFT may not use (26 atoms): 16 s on 4 vCPUs (AMD EPYC).", "The learned potential PET-OMat, screening and relaxations of candidate slabs, 3 runs (at most 96 atoms): from 30 s (1 face) to 70 s (6 faces) on 16 vCPUs (Intel Xeon), summing to 2.5 min.", "r²SCAN relaxation in a fixed cell, 4 runs (spin-polarised, cell with vacuum): from 3.9 min to 8.1 min (both of those: 52 atoms, 28 k-points, 5 steps) on 16 vCPUs (AMD EPYC), summing to 27 min.", "r²SCAN single point (52 atoms, 60 k-points, spin-polarised, cell with vacuum): 62 s on one H100 GPU.", "r²SCAN single point, 4 runs (spin-polarised): from 3.7 min (52 atoms, 60 k-points, cell with vacuum) to 9.5 min (78 atoms, 36 k-points, cell with vacuum) on 32 vCPUs, summing to 24 min.", "r²SCAN single point (52 atoms, 60 k-points, spin-polarised, cell with vacuum): 6.2 min on 16 vCPUs (AMD EPYC).", "r²SCAN single point (26 atoms, 504 k-points, spin-polarised): 11 s on one H100 GPU.", "Together these used 22 vCPU-hours and 73 s of an H100.", "These runs were for 4 cuts of its faces together."]}}